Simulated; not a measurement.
{"subject": "Diffusion of Si along the coincidence interface of Cu(111) with Ta-terminated trigonal Ta2N(0001)", "series": ["Solutes and the host's own atoms diffusing along the coincidence interface of Cu(111) with Ta-terminated trigonal Ta2N(0001), in which the moving element changes", "Diffusion of Si along interfaces of Cu (fcc), in which the liner or cap changes"], "method": "Plane-wave PAW r²SCAN, at a cutoff of 510 eV, with no spin–orbit coupling, zero-point energy, tunnelling or entropy. The periodic cell has 435 sites and one defect, 15.8 Å from its images. Its size is fixed, as are the atoms at its second interface, 14.7 Å away through the Cu and 9.8 Å on the other side. The perfect crystal's cell has 108 sites, and meshes that are about as dense. A learned potential proposed the defect's forms and the hops between them, some of several atoms at once, from 4.5 Å into the Cu, where heights are negative, to 1.0 Å beyond the interface. The guest wasn't tried on the sites of the Ta2N or inside that, where it may lie lower. An optimiser of ours then relaxed on r²SCAN's forces the forms that might be lowest, and the forms and saddles of the lowest routes, aiming at 0.03 eV/Å, on 2 k-points and with a Gaussian smearing of 0.25 eV. Those runs had no spin. It passed by those of the host's hops that the potential, corrected by the case's DFT results, put about 0.3 eV or more under their route's top. Hops in which atoms pass from site to site in a ring round the cell were left out. Each relaxed hop was traced from end to end, in steps that move no atom by more than about 1 Å, so a short one may have no points but its ends and its top. No frequencies were calculated. Each energy is a single point on 12 k-points, with a search for lower electronic states, extrapolated from a smearing of 0.15 eV. There the program solves a few k-points and interpolates to the rest, and the search's trials take a coarser mesh. The other methods are such single points on r²SCAN's deciding structures, on 12 k-points, scaled to their own volume of Cu: PBEsol (480 eV, lengths × 0.9964) and RPBE (480 eV, lengths × 1.0269). Lengths, charges and moments are r²SCAN's. A route is a chain of hops that carries Si on without end, at least partly along the named direction, and its migration barrier is its highest point over that defect's lowest form. A guest and its vacancy or extra atom travel together, within about half the cell's width, so routes on which they part are left out. Each activation energy counts from the lowest state in its own cell, so where the interface binds the mover it can have a higher one than the crystal and still carry more. An activation energy adds the cost of forming that defect from the lowest state of Si in the same cell, with the host's atoms taken from or given to the perfect crystal.", "known_errors": "In random cases without a gap, a second search, twice as hard and on another potential, changed the easiest direction's value by 0.03 eV on average (2% of the mean value), and by over 0.1 eV in 4 of 32, and the other direction's by 0.02 eV on average (1% of the mean value), and by over 0.1 eV in 3 of 32. In tests, mostly of metals' grain boundaries, a new search in a cell of about twice the area changed the easiest direction's value by 0.15 eV on average (8% of the mean value), and by over 0.1 eV in 7 of 12, and the other direction's by 0.13 eV on average (6% of the mean value), and by over 0.1 eV in 3 of 11. One ordered boundary or interface at 0 K isn't a real one, which is more disordered and has many routes.", "lab_check": "This sort missed its lab check, of activation energies along wires' interfaces. Differences between liners or caps were off by 0.39 eV, or 128% of their measured size. Real liners and caps are often amorphous, and ours are crystals.", "clean_interface": {"method": "r²SCAN", "surface_cells_of_wire_and_partner": [13, 9], "angle_between_their_shortest_lattice_vectors_deg": 13.9, "wire_strain_percent": 0, "partner_principal_strains_percent": [-1.2, -1.2], "wire_thickness_A": 14.7, "partner_thickness_A": 9.8, "wire_atoms_in_a_full_layer": 13, "wire_atoms_added_at_the_interface": 0, "wires_outer_layers": [{"atoms": 13, "spacing_from_the_partners_first_layer_A": 2.23}], "pairs_across_the_interface": {"Cu-N": {"shortest_A": 3.5}, "Cu-Ta": {"shortest_A": 2.48, "within_3.62_A": {"pairs_per_nm2": 51.4, "mean_A": 2.85}}}, "work_of_separation_J_m2": 3.96, "work_of_parting_one_layer_within_the_wire_J_m2": 2.92, "found_by": "learned potentials' searches over translations and the number of the wire's atoms, with the lowest forms relaxed in r²SCAN. The orientation and termination were chosen, and the interface was kept sharp."}, "doubts": ["This cell has three times the area of our usual one for this interface, in which a defect can join its own image, so other movers' values in that one aren't strictly comparable."], "in_the_perfect_crystal": [{"defect": "Si on a site", "searched": {"PET-MAD": {"starts": 5, "forms": 1}, "r²SCAN": {"forms": 1}}, "forms": [{"form": "A", "Si": {"neighbours_A": {"Cu": [2.52, 2.52, 2.52, 2.52, 2.52, 2.52, 2.52, 2.52, 2.52, 2.52, 2.52, 2.52]}, "next_atom_beyond_those_A": 3.6, "Voronoi_volume_A3": 11.3, "from_the_nearest_Cu_site_A": 0.0, "Bader_charge_e": 0.1}, "over_the_lowest_form_eV": {"r²SCAN": 0.0}}], "lowest_form_over_the_lowest_state_of_Si_here_eV": {"r²SCAN": 0.0, "PBEsol": 0.0, "RPBE": 0.0}}, {"defect": "Si in place of Cu, with one Cu vacancy", "searched": {"PET-MAD": {"starts": 20, "forms": 6, "paths": 10}, "r²SCAN": {"forms": 3, "paths": 2}}, "forms": [{"form": "A", "Si": {"neighbours_A": {"Cu": [2.48, 2.48, 2.48, 2.48, 2.51, 2.52, 2.52, 2.52, 2.52, 2.52, 2.53]}, "next_atom_beyond_those_A": 3.58, "Voronoi_volume_A3": 11.9, "from_the_nearest_Cu_site_A": 0.01, "Bader_charge_e": 0.1}, "emptiest_Cu_site_before_it_was_emptied": {"neighbours_A": {"Cu": [2.53, 2.53, 2.53, 2.53, 2.53, 2.53, 2.53, 2.53, 2.53, 2.53, 2.53, 2.53]}, "next_atom_beyond_those_A": 3.58, "Voronoi_volume_A3": 11.4}, "nearest_atom_to_that_site_now_A": 2.47, "Si_to_that_A": 2.52, "over_the_lowest_form_eV": {"r²SCAN": 0.0}}, {"form": "B", "Si": {"neighbours_A": {"Cu": [2.5, 2.5, 2.5, 2.5, 2.51, 2.51, 2.52, 2.52, 2.53, 2.53, 2.53, 2.53]}, "next_atom_beyond_those_A": 3.6, "Voronoi_volume_A3": 11.3, "from_the_nearest_Cu_site_A": 0.03, "Bader_charge_e": 0.09}, "emptiest_Cu_site_before_it_was_emptied": {"neighbours_A": {"Cu": [2.53, 2.53, 2.53, 2.53, 2.53, 2.53, 2.53, 2.53, 2.53, 2.53, 2.53, 2.53]}, "next_atom_beyond_those_A": 3.58, "Voronoi_volume_A3": 11.4}, "nearest_atom_to_that_site_now_A": 2.49, "Si_to_that_A": 3.54, "over_the_lowest_form_eV": {"r²SCAN": 0.04}}], "lowest_form_over_the_lowest_state_of_Si_here_eV": {"r²SCAN": 1.04, "PBEsol": 1.14, "RPBE": 0.91}, "main_hops": [{"hop": 1, "between_forms": ["A", "A"], "atoms_that_move_A": [["Cu", 2.42]], "Cu_at_the_top": {"neighbours_A": {"Si": [2.29], "Cu": [2.33, 2.35, 2.36, 2.67, 2.67, 2.76, 2.76]}, "next_atom_beyond_those_A": 3.26, "Voronoi_volume_A3": 14.3, "Bader_charge_e": 0.02}, "top_over_its_two_ends_eV": {"r²SCAN": [0.68, 0.68]}, "top_over_the_lowest_form_eV": {"r²SCAN": 0.68}}, {"hop": 2, "between_forms": ["A", "A"], "atoms_that_move_A": [["Si", 2.52]], "Si_at_the_top": {"neighbours_A": {"Cu": [2.28, 2.29, 2.29, 2.29, 2.72, 2.72, 2.72, 2.72]}, "next_atom_beyond_those_A": 3.33, "Voronoi_volume_A3": 14.1, "Bader_charge_e": 0.31}, "top_over_its_two_ends_eV": {"r²SCAN": [0.77, 0.77]}, "top_over_the_lowest_form_eV": {"r²SCAN": 0.77}}], "lowest_route_in_any_direction": {"hops_in_a_repeat": 4, "repeat_A": 2.53, "highest_hop": 2, "migration_barrier_eV": {"r²SCAN": 0.77, "PBEsol": 0.73, "RPBE": 0.65}}}, {"defect": "Si as an interstitial, or on a site beside an interstitial Cu atom", "not_calculated": "The learned potential put this defect's forms, and any routes that it found, over 1 eV above another's."}], "at_the_interface": [{"defect": "Si on a site", "searched": {"PET-MAD": {"starts": 26, "forms": 10}, "r²SCAN": {"forms": 5}}, "forms": [{"form": "A", "Si": {"height_A": -1.56, "neighbours_A": {"Cu": [2.31, 2.31, 2.31, 2.45, 2.45, 2.46, 2.49, 2.5, 2.5], "Ta": [2.5]}, "next_atom_beyond_those_A": 3.39, "Voronoi_volume_A3": 10.9, "from_the_nearest_Cu_site_A": 0.1, "Bader_charge_e": 0.07}, "over_the_lowest_form_eV": {"r²SCAN": 0.0}}, {"form": "B", "Si": {"height_A": -1.06, "neighbours_A": {"Cu": [2.35, 2.44, 2.46, 2.5, 2.52, 2.52, 2.53, 2.65, 3.06], "Ta": [2.67, 2.77, 2.99]}, "next_atom_beyond_those_A": 3.55, "Voronoi_volume_A3": 12.3, "from_the_nearest_Cu_site_A": 0.04, "Bader_charge_e": -0.23}, "over_the_lowest_form_eV": {"r²SCAN": 0.06}}, {"form": "C", "Si": {"height_A": -1.07, "neighbours_A": {"Cu": [2.37, 2.38, 2.39, 2.44, 2.45, 2.54, 2.73, 2.73], "Ta": [2.56, 2.82]}, "next_atom_beyond_those_A": 3.11, "Voronoi_volume_A3": 12.3, "from_the_nearest_Cu_site_A": 0.1, "Bader_charge_e": -0.17}, "over_the_lowest_form_eV": {"r²SCAN": 0.09}}], "lowest_form_over_the_lowest_state_of_Si_here_eV": {"r²SCAN": 0.0, "PBEsol": 0.0, "RPBE": 0.0}}, {"defect": "Si in place of Cu, with one Cu vacancy", "searched": {"PET-MAD": {"starts": 270, "forms": 227, "paths": 280}, "r²SCAN": {"forms": 19, "paths": 17, "further_tops_looked_at": 3}}, "forms": [{"form": "A", "Si": {"height_A": -1.08, "neighbours_A": {"Cu": [2.33, 2.36, 2.38, 2.39, 2.49, 2.5, 2.88], "Ta": [2.58, 2.77]}, "next_atom_beyond_those_A": 3.1, "Voronoi_volume_A3": 12.6, "from_the_nearest_Cu_site_A": 0.13, "Bader_charge_e": -0.15}, "emptiest_Cu_site_before_it_was_emptied": {"height_A": -1.46, "neighbours_A": {"Cu": [2.38, 2.38, 2.38, 2.46, 2.46, 2.46, 2.48, 2.48, 2.48], "Ta": [2.48]}, "next_atom_beyond_those_A": 3.43, "Voronoi_volume_A3": 11.2}, "nearest_atom_to_that_site_now_A": 2.2, "Si_to_that_A": 2.51, "over_the_lowest_form_eV": {"r²SCAN": 0.0}}, {"form": "B", "Si": {"height_A": -1.11, "neighbours_A": {"Cu": [2.35, 2.35, 2.36, 2.46, 2.55, 2.55, 2.7], "Ta": [2.57, 2.83]}, "next_atom_beyond_those_A": 3.08, "Voronoi_volume_A3": 13.0, "from_the_nearest_Cu_site_A": 0.12, "Bader_charge_e": -0.21}, "emptiest_Cu_site_before_it_was_emptied": {"height_A": -1.46, "neighbours_A": {"Cu": [2.38, 2.38, 2.38, 2.46, 2.46, 2.46, 2.48, 2.48, 2.48], "Ta": [2.48]}, "next_atom_beyond_those_A": 3.43, "Voronoi_volume_A3": 11.2}, "nearest_atom_to_that_site_now_A": 2.18, "Si_to_that_A": 2.35, "over_the_lowest_form_eV": {"r²SCAN": 0.07}}, {"form": "C", "Si": {"height_A": -1.08, "neighbours_A": {"Cu": [2.37, 2.38, 2.39, 2.44, 2.46, 2.57, 2.7, 2.72], "Ta": [2.55, 2.83]}, "next_atom_beyond_those_A": 3.06, "Voronoi_volume_A3": 12.3, "from_the_nearest_Cu_site_A": 0.07, "Bader_charge_e": -0.16}, "emptiest_Cu_site_before_it_was_emptied": {"height_A": -1.46, "neighbours_A": {"Cu": [2.38, 2.38, 2.38, 2.46, 2.46, 2.46, 2.48, 2.48, 2.48], "Ta": [2.48]}, "next_atom_beyond_those_A": 3.43, "Voronoi_volume_A3": 11.2}, "nearest_atom_to_that_site_now_A": 2.21, "Si_to_that_A": 7.02, "over_the_lowest_form_eV": {"r²SCAN": 0.17}}, {"form": "D", "Si": {"height_A": -1.09, "neighbours_A": {"Cu": [2.34, 2.42, 2.44, 2.45, 2.49, 2.49, 2.63, 3.07], "Ta": [2.71, 2.73, 2.93]}, "next_atom_beyond_those_A": 3.5, "Voronoi_volume_A3": 12.9, "from_the_nearest_Cu_site_A": 0.08, "Bader_charge_e": -0.25}, "emptiest_Cu_site_before_it_was_emptied": {"height_A": -1.1, "neighbours_A": {"Cu": [2.42, 2.44, 2.44, 2.46, 2.46, 2.52, 2.67, 2.71, 3.0], "Ta": [2.56, 2.87]}, "next_atom_beyond_those_A": 3.23, "Voronoi_volume_A3": 12.6}, "nearest_atom_to_that_site_now_A": 2.12, "Si_to_that_A": 2.56, "over_the_lowest_form_eV": {"r²SCAN": 0.76}}, {"form": "E", "Si": {"height_A": -1.05, "neighbours_A": {"Cu": [2.37, 2.38, 2.39, 2.5, 2.55, 2.63, 2.81, 2.83], "Ta": [2.55, 2.79]}, "next_atom_beyond_those_A": 3.31, "Voronoi_volume_A3": 13.5, "from_the_nearest_Cu_site_A": 0.14, "Bader_charge_e": -0.19}, "emptiest_Cu_site_before_it_was_emptied": {"height_A": -1.04, "neighbours_A": {"Cu": [2.39, 2.44, 2.51, 2.52, 2.55, 2.55, 2.57, 2.67, 3.0], "Ta": [2.64, 2.76, 2.98]}, "next_atom_beyond_those_A": 3.5, "Voronoi_volume_A3": 12.6}, "nearest_atom_to_that_site_now_A": 2.07, "Si_to_that_A": 2.41, "over_the_lowest_form_eV": {"r²SCAN": 1.21}}, {"form": "F", "Si": {"height_A": -1.07, "neighbours_A": {"Cu": [2.37, 2.38, 2.38, 2.41, 2.43, 2.52, 2.7, 2.77], "Ta": [2.56, 2.82]}, "next_atom_beyond_those_A": 3.08, "Voronoi_volume_A3": 12.2, "from_the_nearest_Cu_site_A": 0.17, "Bader_charge_e": -0.16}, "emptiest_Cu_site_before_it_was_emptied": {"height_A": -1.04, "neighbours_A": {"Cu": [2.39, 2.44, 2.51, 2.52, 2.55, 2.55, 2.57, 2.67, 3.0], "Ta": [2.64, 2.76, 2.98]}, "next_atom_beyond_those_A": 3.5, "Voronoi_volume_A3": 12.6}, "nearest_atom_to_that_site_now_A": 2.02, "Si_to_that_A": 4.47, "over_the_lowest_form_eV": {"r²SCAN": 1.3}}], "lowest_form_over_the_lowest_state_of_Si_here_eV": {"r²SCAN": 0.15, "PBEsol": 0.24}, "main_hops": [{"hop": 1, "between_forms": ["one that isn't listed", "one that isn't listed"], "atoms_that_move_A": [["Cu", 2.36]], "Cu_at_the_top": {"height_A": -1.11, "neighbours_A": {"Cu": [2.34, 2.44, 2.47, 2.51, 2.56, 2.59], "Ta": [2.53]}, "next_atom_beyond_those_A": 2.99, "Voronoi_volume_A3": 14.1, "Bader_charge_e": -0.19}, "top_over_the_lowest_form_eV": {"r²SCAN": 1.3}}, {"hop": 2, "between_forms": ["E", "D"], "atoms_that_move_A": [["Si", 2.45]], "Si_at_the_top": {"height_A": -1.05, "neighbours_A": {"Cu": [2.25, 2.4, 2.46, 2.46, 2.7, 2.77], "Ta": [2.53, 2.87]}, "next_atom_beyond_those_A": 3.08, "Voronoi_volume_A3": 14.5, "Bader_charge_e": -0.15}, "top": "A saddle that converged only to 0.06 eV/Å.", "top_over_its_two_ends_eV": {"r²SCAN": [0.1, 0.55]}, "top_over_the_lowest_form_eV": {"r²SCAN": 1.31}}, {"hop": 3, "between_forms": ["F", "one that isn't listed"], "atoms_that_move_A": [["Cu", 1.85]], "Cu_at_the_top": {"height_A": -0.99, "neighbours_A": {"Cu": [2.37, 2.38, 2.46, 2.81, 2.95, 2.96, 3.01, 3.05], "Ta": [2.64, 2.66, 2.97]}, "next_atom_beyond_those_A": 3.38, "Voronoi_volume_A3": 15.1, "Bader_charge_e": -0.23}, "top_over_the_lowest_form_eV": {"r²SCAN": 1.33}}, {"hop": 4, "between_forms": ["F", "C"], "atoms_that_move_A": [["Cu", 2.19], ["Cu", 2.14]], "Cu_at_the_top": {"height_A": -1.09, "neighbours_A": {"Cu": [2.36, 2.43, 2.49, 2.54, 2.58, 2.59, 2.97, 2.99, 3.01], "Ta": [2.54, 2.95, 3.11]}, "next_atom_beyond_those_A": 3.77, "Voronoi_volume_A3": 14.0, "Bader_charge_e": -0.19}, "top_over_its_two_ends_eV": {"r²SCAN": [0.04, 1.16]}, "top_over_the_lowest_form_eV": {"r²SCAN": 1.33}}], "lowest_route_along_[-101]": {"hops_in_a_repeat": 22, "repeat_A": {"[-101]": 8.85, "[1-21]": 2.19}, "highest_hop": 4, "migration_barrier_eV": {"r²SCAN": 1.33, "PBEsol": 1.32, "RPBE": 1.06}}, "lowest_route_along_[1-21]": {"hops_in_a_repeat": 22, "repeat_A": {"[-101]": 8.85, "[1-21]": 2.19}, "highest_hop": 4, "migration_barrier_eV": {"r²SCAN": 1.33, "PBEsol": 1.32, "RPBE": 1.06}}}, {"defect": "Si as an interstitial, or on a site beside an interstitial Cu atom", "not_calculated": "The learned potential put this defect's forms, and any routes that it found, over 1 eV above another's."}], "result": {"in the perfect crystal": {"carried_in_r²SCAN_by": "Si in place of Cu, with one Cu vacancy", "activation_energy_eV": {"r²SCAN": 1.81, "PBEsol": 1.87, "RPBE": 1.56}}, "along [-101]": {"carried_in_r²SCAN_by": "Si in place of Cu, with one Cu vacancy", "activation_energy_eV": {"r²SCAN": 1.49, "PBEsol": 1.56, "RPBE": 1.39}}, "along [1-21]": {"carried_in_r²SCAN_by": "Si in place of Cu, with one Cu vacancy", "activation_energy_eV": {"r²SCAN": 1.49, "PBEsol": 1.56, "RPBE": 1.39}}, "segregation_energy_eV_negative_if_bound": {"r²SCAN": -0.45, "PBEsol": -0.39, "RPBE": -0.49}, "easiest_top_over_the_lowest_state_in_the_perfect_crystal_eV": {"r²SCAN": 1.04, "PBEsol": 1.17, "RPBE": 0.91}, "easiest_direction_less_the_perfect_crystal_eV": {"r²SCAN": -0.33, "PBEsol": -0.31, "RPBE": -0.17}, "agreement": "The methods agree on the sign. In r²SCAN, PBEsol and RPBE the activation energy is lower along the interface. They span 0.16 eV, or 48% of the largest.", "with_the_segregation_energy_counted": {"about": "That difference plus the segregation energy is the change in the activation energy of the flux of Si, while it's dilute and in equilibrium with the perfect crystal. A strongly bound one soon fills its sites, and then gains less.", "easiest_direction_less_the_perfect_crystal_eV": {"r²SCAN": -0.78, "PBEsol": -0.7, "RPBE": -0.65}, "agreement": "The methods agree on the sign. In r²SCAN, PBEsol and RPBE that flux has a lower activation energy along the interface. They span 0.13 eV, or 17% of the largest."}, "log10_rates": {"about": "The common logarithm of (kT/h) exp(−E/kT), per second, with that activation energy as E. The prefactor is assumed, and entropies and correlation are left out, so it may be off by a few powers of ten.", "at_100_C": {"easiest direction": {"r²SCAN": -7.2, "PBEsol": -8.2, "RPBE": -5.9, "spread": 2.3}, "perfect crystal": {"r²SCAN": -11.6, "PBEsol": -12.4, "RPBE": -8.2, "spread": 4.2}}, "at_400_C": {"easiest direction": {"r²SCAN": 2.0, "PBEsol": 1.5, "RPBE": 2.7, "spread": 1.2}, "perfect crystal": {"r²SCAN": -0.4, "PBEsol": -0.9, "RPBE": 1.5, "spread": 2.4}}}}, "structures": {"of": "Si in place of Cu, with one Cu vacancy, at the interface, relaxed in r²SCAN", "cell_A": [[11.3773, 10.9478, 0.0], [-15.1698, 4.3791, 0.0], [0.0, 0.0, 24.4581]], "interface_at_z_A": 12.23, "symbols": "N N N N N N N N N Ta Ta Ta Ta Ta Ta Ta Ta Ta N N N N N N N N N Ta Ta Ta Ta Ta Ta Ta Ta Ta N N N N N N N N N Ta Ta Ta Ta Ta Ta Ta Ta Ta Cu Cu Cu Cu Cu Cu Cu Cu Cu Cu Cu Cu Cu Cu Cu Cu Cu Cu Cu Cu Cu Cu Cu Cu Cu Cu Cu Cu Cu Cu Cu Cu Cu Cu Cu Cu Cu Cu Cu Ta Ta Ta Ta Ta Ta Ta Ta Ta N N N N N N N N N Ta Ta Ta Ta Ta Ta Ta Ta Ta Ta Ta Ta Ta Ta Ta Ta Ta Ta Ta Ta Ta Ta Ta Ta Ta Ta Ta N N N N N N N N N Ta Ta Ta Ta Ta Ta Ta Ta Ta Ta Ta Ta Ta Ta Ta Ta Ta Ta Ta Ta Ta Ta Ta Ta Ta Ta Ta N N N N N N N N N Ta Ta Ta Ta Ta Ta Ta Ta Ta Ta Ta Ta Ta Ta Ta Ta Ta Ta Cu Cu Cu Cu Cu Cu Cu Cu Cu Cu Cu Cu Cu Cu Cu Cu Cu Cu Cu Cu Cu Cu Cu Cu Cu Cu Cu Cu Cu Cu Cu Cu Cu Cu Cu Cu Cu Cu Cu Cu Cu Cu Cu Cu Cu Cu Cu Cu Cu Cu Cu Cu Cu Cu Cu Cu Cu Cu Cu Cu Cu Cu Cu Cu Cu Cu Cu Cu Cu Cu Cu Cu Cu Cu Cu Cu Cu Cu Cu Cu Cu Cu Cu Cu Cu Cu Cu Cu Cu Cu Cu Cu Cu Cu Cu Cu Cu Cu Cu Cu Cu Cu Cu Cu Cu Cu Cu Cu Cu Cu Cu Cu Cu Cu Cu Cu Cu Cu Cu Cu Cu Cu Cu Cu Cu Cu Cu Cu Cu Cu Cu Cu Cu Cu Cu Cu Cu Cu Cu Cu Cu Cu Cu Cu Cu Cu Cu Cu Cu Cu Cu Cu Cu Cu Cu Cu Cu Cu Cu Cu Cu Cu Cu Cu Cu Cu Cu Cu Cu Cu Cu Cu Cu Cu Cu Cu Cu Cu Cu Cu Cu Cu Cu Cu Cu Cu Cu Cu Cu Cu Cu Cu Cu Cu Cu Cu Cu Cu Cu Cu Cu Cu Cu Cu Cu Cu Cu Cu Cu Cu Cu Cu Cu Cu Cu Cu Cu Cu Cu Cu Cu Cu Cu Cu Cu Cu Cu Cu Cu Cu Cu Cu Si", "lowest_form_A": [[1.26, 7.54, 19.55], [5.49, 3.16, 19.59], [-1.69, 6.8, 19.56], [3.37, 5.35, 19.55], [2.53, 2.43, 19.56], [-4.65, 6.08, 19.56], [0.41, 4.61, 19.55], [-0.44, 1.72, 19.59], [-2.54, 3.87, 19.59], [0.0, 6.32, 20.85], [4.21, 1.93, 20.85], [-2.97, 5.6, 20.85], [2.1, 4.14, 20.85], [1.27, 1.22, 20.85], [2.94, 7.04, 20.85], [-0.84, 3.46, 20.9], [7.21, 2.64, 20.9], [5.0, 4.84, 20.9], [-5.07, 14.11, 19.55], [-0.83, 9.73, 19.59], [-8.01, 13.37, 19.56], [-2.95, 11.92, 19.55], [-3.79, 9.0, 19.56], [-10.97, 12.65, 19.56], [-5.91, 11.18, 19.55], [-6.76, 8.29, 19.59], [-8.87, 10.44, 19.59], [-6.32, 12.89, 20.85], [-2.11, 8.5, 20.85], [-9.29, 12.17, 20.85], [-4.23, 10.71, 20.85], [-5.05, 7.79, 20.85], [-3.38, 13.61, 20.85], [-7.16, 10.03, 20.9], [0.88, 9.21, 20.9], [-1.32, 11.41, 20.9], [3.78, 16.3, 19.55], [8.02, 11.92, 19.59], [0.84, 15.56, 19.56], [5.9, 14.11, 19.55], [5.06, 11.19, 19.56], [-2.12, 14.84, 19.56], [2.94, 13.37, 19.55], [2.09, 10.48, 19.59], [-0.02, 12.63, 19.59], [2.53, 15.08, 20.85], [6.74, 10.69, 20.85], [-0.44, 14.36, 20.85], [4.62, 12.9, 20.85], [3.8, 9.98, 20.85], [5.47, 15.8, 20.85], [1.68, 12.22, 20.9], [9.73, 11.4, 20.9], [7.53, 13.6, 20.9], [5.65, 5.27, 23.28], [-4.49, 5.15, 23.07], [0.28, 0.52, 23.12], [-0.79, 2.68, 23.28], [-1.87, 5.09, 23.12], [-3.38, 7.3, 23.03], [1.64, 2.77, 23.07], [0.53, 4.94, 23.03], [-0.96, 7.4, 23.07], [4.1, 3.13, 23.12], [3.03, 5.29, 23.03], [1.48, 7.28, 23.03], [6.5, 2.99, 23.28], [-0.67, 11.84, 23.28], [-10.81, 11.72, 23.07], [-6.04, 7.09, 23.12], [-7.12, 9.25, 23.28], [-8.19, 11.66, 23.12], [-9.7, 13.86, 23.03], [-4.68, 9.33, 23.07], [-5.79, 11.51, 23.03], [-7.28, 13.97, 23.07], [-2.22, 9.7, 23.12], [-3.29, 11.86, 23.03], [-4.84, 13.85, 23.03], [0.18, 9.56, 23.28], [8.18, 14.03, 23.28], [-1.96, 13.91, 23.07], [2.81, 9.28, 23.12], [1.73, 11.44, 23.28], [0.66, 13.85, 23.12], [-0.85, 16.05, 23.03], [4.17, 11.52, 23.07], [3.06, 13.7, 23.03], [1.57, 16.16, 23.07], [6.62, 11.89, 23.12], [5.56, 14.05, 23.03], [4.01, 16.04, 23.03], [9.03, 11.75, 23.28], [5.91, 1.48, 13.33], [3.77, 3.65, 13.34], [-3.37, 7.29, 13.25], [1.69, 5.82, 13.4], [0.83, 2.92, 13.32], [2.52, 8.71, 13.34], [-1.22, 5.11, 13.34], [6.76, 4.38, 13.4], [4.64, 6.52, 13.35], [1.27, 7.54, 14.68], [5.46, 3.15, 14.65], [-1.69, 6.81, 14.62], [3.38, 5.36, 14.68], [2.54, 2.38, 14.6], [-4.62, 6.08, 14.62], [0.43, 4.61, 14.67], [-0.4, 1.69, 14.64], [-2.51, 3.9, 14.64], [-0.0, 6.32, 15.93], [4.21, 1.93, 15.92], [-2.94, 5.59, 15.91], [2.11, 4.12, 15.93], [1.27, 1.21, 15.91], [2.96, 7.05, 15.94], [-0.84, 3.4, 15.93], [7.16, 2.67, 15.94], [5.06, 4.86, 15.94], [5.89, 1.46, 18.29], [3.79, 3.64, 18.29], [-3.38, 7.3, 18.28], [1.68, 5.83, 18.28], [0.84, 2.91, 18.28], [8.85, 2.19, 18.29], [-1.27, 5.1, 18.29], [6.74, 4.38, 18.31], [4.64, 6.57, 18.29], [-0.39, 8.04, 13.36], [-2.55, 10.24, 13.34], [-9.69, 13.86, 13.26], [-4.63, 12.41, 13.4], [-5.51, 9.5, 13.35], [-3.78, 15.29, 13.34], [-7.54, 11.68, 13.34], [0.42, 10.95, 13.39], [-1.68, 13.11, 13.33], [-5.05, 14.11, 14.68], [-0.86, 9.73, 14.65], [-8.02, 13.39, 14.63], [-2.94, 11.92, 14.67], [-3.79, 8.98, 14.62], [-10.94, 12.65, 14.63], [-5.89, 11.18, 14.68], [-6.73, 8.25, 14.65], [-8.84, 10.47, 14.66], [-6.32, 12.89, 15.93], [-2.11, 8.51, 15.91], [-9.27, 12.16, 15.91], [-4.2, 10.7, 15.93], [-5.05, 7.78, 15.91], [-3.36, 13.63, 15.92], [-7.16, 9.97, 15.94], [0.84, 9.24, 15.93], [-1.26, 11.43, 15.93], [-0.43, 8.03, 18.28], [-2.53, 10.21, 18.29], [-9.7, 13.86, 18.28], [-4.64, 12.4, 18.27], [-5.49, 9.48, 18.28], [2.52, 8.76, 18.29], [-7.6, 11.67, 18.29], [0.42, 10.94, 18.31], [-1.68, 13.13, 18.29], [8.46, 10.23, 13.35], [6.29, 12.43, 13.35], [-0.84, 16.05, 13.12], [4.21, 14.6, 13.4], [3.34, 11.69, 13.35], [5.03, 17.48, 13.34], [1.3, 13.88, 13.34], [9.28, 13.13, 13.39], [7.17, 15.29, 13.36], [3.79, 16.3, 14.68], [8.0, 11.92, 14.65], [0.81, 15.58, 14.6], [5.9, 14.11, 14.68], [5.06, 11.17, 14.63], [-2.06, 14.86, 14.59], [2.95, 13.37, 14.68], [2.12, 10.44, 14.65], [0.01, 12.66, 14.64], [2.52, 15.08, 15.93], [6.74, 10.7, 15.91], [-0.42, 14.36, 15.91], [4.64, 12.89, 15.93], [3.8, 9.97, 15.91], [5.49, 15.81, 15.94], [1.68, 12.16, 15.93], [9.7, 11.43, 15.93], [7.59, 13.62, 15.93], [8.42, 10.22, 18.28], [6.32, 12.4, 18.29], [-0.85, 16.05, 18.28], [4.21, 14.59, 18.28], [3.36, 11.67, 18.28], [11.37, 10.95, 18.29], [1.25, 13.86, 18.28], [9.26, 13.13, 18.31], [7.16, 15.32, 18.29], [6.73, 4.37, 0.89], [-3.36, 4.44, 0.81], [-4.64, 6.58, 0.72], [0.46, 2.13, 0.82], [-0.8, 4.33, 0.77], [-2.12, 6.56, 0.72], [2.96, 2.18, 0.73], [1.73, 4.36, 0.69], [0.38, 6.52, 0.68], [5.4, 2.17, 0.82], [4.23, 4.43, 0.77], [2.93, 6.62, 0.68], [7.94, 2.17, 0.76], [-0.83, 1.44, 2.86], [-2.1, 3.66, 2.86], [-3.38, 5.85, 2.84], [1.7, 1.45, 2.85], [0.44, 3.65, 2.83], [-0.85, 5.83, 2.8], [4.2, 1.44, 2.85], [2.95, 3.64, 2.82], [1.68, 5.84, 2.78], [0.41, 8.01, 2.82], [5.45, 3.63, 2.86], [4.19, 5.84, 2.82], [2.94, 8.03, 2.8], [-2.1, 5.1, 4.89], [-3.38, 7.29, 4.89], [1.68, 2.92, 4.92], [0.42, 5.11, 4.89], [-0.84, 7.3, 4.89], [4.2, 2.91, 4.92], [2.94, 5.1, 4.9], [1.68, 7.29, 4.89], [6.73, 2.9, 4.9], [5.46, 5.1, 4.89], [-4.64, 5.09, 4.89], [0.43, 0.71, 4.92], [-0.84, 2.91, 4.9], [-0.82, 4.35, 6.97], [-2.1, 6.54, 6.92], [2.95, 2.19, 6.99], [1.68, 4.38, 6.99], [0.42, 6.56, 6.99], [5.46, 2.18, 6.98], [4.22, 4.39, 6.97], [2.94, 6.57, 6.99], [7.97, 2.17, 6.97], [6.73, 4.36, 6.96], [-3.36, 4.35, 6.94], [-4.66, 6.56, 6.92], [0.42, 2.17, 6.98], [0.49, 3.58, 9.11], [-0.86, 5.71, 9.04], [4.17, 1.44, 9.09], [3.02, 3.7, 9.02], [1.68, 5.83, 9.1], [0.37, 7.99, 9.09], [5.49, 3.62, 9.06], [4.21, 5.9, 9.08], [2.87, 8.09, 9.03], [-0.85, 1.47, 9.04], [-2.13, 3.61, 9.03], [-3.42, 5.8, 8.91], [1.71, 1.45, 9.04], [2.26, 2.84, 11.14], [0.56, 4.9, 11.21], [-0.94, 6.86, 11.14], [3.02, 5.24, 11.2], [1.52, 7.28, 11.2], [6.96, 2.93, 11.16], [5.39, 4.93, 11.18], [-4.93, 5.4, 11.14], [0.5, 1.18, 11.13], [-0.98, 3.08, 11.17], [-2.53, 4.99, 11.11], [-3.36, 7.28, 10.77], [0.41, 10.95, 0.89], [-9.68, 11.0, 0.81], [-10.96, 13.15, 0.72], [-5.86, 8.7, 0.81], [-7.13, 10.89, 0.76], [-8.45, 13.12, 0.72], [-3.37, 8.75, 0.72], [-4.59, 10.93, 0.68], [-5.94, 13.09, 0.68], [-0.92, 8.74, 0.81], [-2.09, 11.01, 0.77], [-3.39, 13.19, 0.69], [1.62, 8.74, 0.76], [-7.16, 8.01, 2.86], [-8.44, 10.22, 2.86], [-9.7, 12.42, 2.83], [-4.63, 8.02, 2.84], [-5.89, 10.22, 2.82], [-7.17, 12.4, 2.8], [-2.12, 8.01, 2.84], [-3.38, 10.21, 2.8], [-4.64, 12.4, 2.78], [-5.91, 14.57, 2.82], [-0.86, 10.21, 2.86], [-2.13, 12.42, 2.83], [-3.38, 14.59, 2.82], [-8.43, 11.67, 4.88], [-9.69, 13.86, 4.89], [-4.64, 9.49, 4.89], [-5.9, 11.67, 4.89], [-7.16, 13.86, 4.88], [-2.11, 9.49, 4.89], [-3.38, 11.67, 4.9], [-4.64, 13.85, 4.9], [0.42, 9.49, 4.89], [-0.85, 11.68, 4.91], [-10.97, 11.66, 4.88], [-5.91, 7.28, 4.89], [-7.17, 9.48, 4.89], [-7.16, 10.91, 6.97], [-8.41, 13.11, 6.92], [-3.36, 8.77, 6.92], [-4.63, 10.94, 7.0], [-5.9, 13.12, 6.99], [-0.83, 8.77, 6.94], [-2.09, 10.97, 6.97], [-3.38, 13.13, 7.0], [1.66, 8.76, 6.96], [0.42, 10.95, 6.96], [-9.69, 10.92, 6.93], [-10.98, 13.12, 6.92], [-5.92, 8.76, 6.94], [-5.85, 10.17, 9.09], [-7.18, 12.29, 9.03], [-2.06, 7.99, 8.91], [-3.26, 10.26, 9.04], [-4.63, 12.4, 9.1], [-5.95, 14.56, 9.09], [-0.8, 10.2, 9.03], [-2.08, 12.49, 9.11], [-3.44, 14.64, 9.05], [-7.17, 8.05, 9.02], [-8.46, 10.17, 9.03], [-9.73, 12.38, 8.9], [-4.62, 8.07, 8.9], [-4.21, 9.58, 11.14], [-5.8, 11.53, 11.2], [-7.28, 13.47, 11.13], [-1.78, 9.16, 11.11], [-3.27, 11.86, 11.2], [-4.76, 13.88, 11.2], [0.61, 9.48, 11.17], [-0.92, 11.48, 11.17], [-11.22, 11.95, 11.13], [-5.77, 7.71, 11.1], [-7.25, 9.63, 11.17], [-8.82, 11.55, 11.11], [-9.69, 13.85, 10.77], [9.27, 13.13, 0.89], [-0.83, 13.2, 0.82], [-2.11, 15.34, 0.73], [2.99, 10.9, 0.81], [1.72, 13.09, 0.77], [0.4, 15.31, 0.73], [5.48, 10.94, 0.72], [4.26, 13.12, 0.68], [2.9, 15.28, 0.69], [7.94, 10.93, 0.81], [6.76, 13.19, 0.76], [5.46, 15.37, 0.69], [10.47, 10.93, 0.77], [1.69, 10.21, 2.85], [0.42, 12.42, 2.87], [-0.85, 14.61, 2.86], [4.22, 10.21, 2.83], [2.96, 12.41, 2.82], [1.68, 14.59, 2.82], [6.73, 10.2, 2.83], [5.48, 12.4, 2.8], [4.21, 14.59, 2.78], [2.94, 16.76, 2.83], [7.99, 12.39, 2.85], [6.73, 14.6, 2.82], [5.47, 16.78, 2.8], [0.42, 13.88, 4.92], [-0.84, 16.05, 4.94], [4.21, 11.68, 4.89], [2.96, 13.87, 4.89], [1.68, 16.05, 4.92], [6.74, 11.67, 4.89], [5.47, 13.86, 4.89], [4.22, 16.04, 4.89], [9.28, 11.66, 4.89], [8.01, 13.85, 4.89], [-2.11, 13.86, 4.92], [2.95, 9.48, 4.89], [1.69, 11.68, 4.89], [1.7, 13.12, 6.97], [0.43, 15.33, 7.01], [5.49, 10.96, 6.92], [4.22, 13.13, 6.99], [2.95, 15.31, 6.99], [8.03, 10.95, 6.94], [6.76, 13.14, 6.96], [5.48, 15.32, 6.99], [10.52, 10.93, 6.98], [9.28, 13.12, 6.96], [-0.83, 13.14, 6.99], [-2.11, 15.31, 6.99], [2.94, 10.95, 6.94], [3.0, 12.37, 9.09], [1.67, 14.49, 9.05], [6.79, 10.18, 8.91], [5.58, 12.43, 9.03], [4.22, 14.59, 9.1], [2.88, 16.74, 9.08], [8.04, 12.39, 9.03], [6.75, 14.64, 9.09], [5.39, 16.84, 9.03], [1.68, 10.25, 9.03], [0.41, 12.38, 9.04], [-0.86, 14.63, 9.05], [4.22, 10.26, 8.9], [4.6, 11.75, 11.13], [3.0, 13.74, 11.2], [1.42, 15.65, 11.14], [7.03, 11.37, 11.11], [5.54, 13.99, 11.2], [4.02, 16.03, 11.2], [9.42, 11.67, 11.17], [7.9, 13.7, 11.18], [-2.31, 14.31, 11.15], [3.07, 9.86, 11.1], [1.62, 11.79, 11.17], [0.01, 13.7, 11.13], [4.6, 2.58, 11.15]], "top_of_the_easiest_route_A": [[1.26, 7.54, 19.55], [5.49, 3.16, 19.59], [-1.69, 6.8, 19.56], [3.37, 5.35, 19.55], [2.53, 2.43, 19.56], [-4.65, 6.08, 19.56], [0.41, 4.61, 19.55], [-0.44, 1.72, 19.59], [-2.54, 3.87, 19.59], [0.0, 6.32, 20.85], [4.21, 1.93, 20.85], [-2.97, 5.6, 20.85], [2.1, 4.14, 20.85], [1.27, 1.22, 20.85], [2.94, 7.04, 20.85], [-0.84, 3.46, 20.9], [7.21, 2.64, 20.9], [5.0, 4.84, 20.9], [-5.07, 14.11, 19.55], [-0.83, 9.73, 19.59], [-8.01, 13.37, 19.56], [-2.95, 11.92, 19.55], [-3.79, 9.0, 19.56], [-10.97, 12.65, 19.56], [-5.91, 11.18, 19.55], [-6.76, 8.29, 19.59], [-8.87, 10.44, 19.59], [-6.32, 12.89, 20.85], [-2.11, 8.5, 20.85], [-9.29, 12.17, 20.85], [-4.23, 10.71, 20.85], [-5.05, 7.79, 20.85], [-3.38, 13.61, 20.85], [-7.16, 10.03, 20.9], [0.88, 9.21, 20.9], [-1.32, 11.41, 20.9], [3.78, 16.3, 19.55], [8.02, 11.92, 19.59], [0.84, 15.56, 19.56], [5.9, 14.11, 19.55], [5.06, 11.19, 19.56], [-2.12, 14.84, 19.56], [2.94, 13.37, 19.55], [2.09, 10.48, 19.59], [-0.02, 12.63, 19.59], [2.53, 15.08, 20.85], [6.74, 10.69, 20.85], [-0.44, 14.36, 20.85], [4.62, 12.9, 20.85], [3.8, 9.98, 20.85], [5.47, 15.8, 20.85], [1.68, 12.22, 20.9], [9.73, 11.4, 20.9], [7.53, 13.6, 20.9], [5.65, 5.27, 23.28], [-4.49, 5.15, 23.07], [0.28, 0.52, 23.12], [-0.79, 2.68, 23.28], [-1.87, 5.09, 23.12], [-3.38, 7.3, 23.03], [1.64, 2.77, 23.07], [0.53, 4.94, 23.03], [-0.96, 7.4, 23.07], [4.1, 3.13, 23.12], [3.03, 5.29, 23.03], [1.48, 7.28, 23.03], [6.5, 2.99, 23.28], [-0.67, 11.84, 23.28], [-10.81, 11.72, 23.07], [-6.04, 7.09, 23.12], [-7.12, 9.25, 23.28], [-8.19, 11.66, 23.12], [-9.7, 13.86, 23.03], [-4.68, 9.33, 23.07], [-5.79, 11.51, 23.03], [-7.28, 13.97, 23.07], [-2.22, 9.7, 23.12], [-3.29, 11.86, 23.03], [-4.84, 13.85, 23.03], [0.18, 9.56, 23.28], [8.18, 14.03, 23.28], [-1.96, 13.91, 23.07], [2.81, 9.28, 23.12], [1.73, 11.44, 23.28], [0.66, 13.85, 23.12], [-0.85, 16.05, 23.03], [4.17, 11.52, 23.07], [3.06, 13.7, 23.03], [1.57, 16.16, 23.07], [6.62, 11.89, 23.12], [5.56, 14.05, 23.03], [4.01, 16.04, 23.03], [9.03, 11.75, 23.28], [5.91, 1.48, 13.36], [3.74, 3.67, 13.36], [-3.46, 7.32, 13.28], [1.66, 5.89, 13.32], [0.82, 2.94, 13.34], [2.51, 8.74, 13.37], [-1.22, 5.13, 13.31], [6.72, 4.38, 13.38], [4.62, 6.53, 13.34], [1.25, 7.55, 14.66], [5.45, 3.16, 14.66], [-1.74, 6.81, 14.61], [3.35, 5.36, 14.66], [2.52, 2.41, 14.65], [-4.64, 6.07, 14.64], [0.43, 4.64, 14.65], [-0.41, 1.68, 14.65], [-2.52, 3.91, 14.63], [-0.01, 6.33, 15.93], [4.21, 1.94, 15.93], [-2.95, 5.6, 15.91], [2.1, 4.14, 15.93], [1.26, 1.21, 15.92], [2.95, 7.06, 15.92], [-0.85, 3.41, 15.92], [7.15, 2.68, 15.94], [5.05, 4.87, 15.93], [5.89, 1.46, 18.29], [3.79, 3.64, 18.29], [-3.38, 7.3, 18.28], [1.68, 5.84, 18.28], [0.83, 2.91, 18.28], [8.84, 2.19, 18.29], [-1.28, 5.1, 18.29], [6.74, 4.38, 18.31], [4.63, 6.57, 18.28], [-0.46, 8.06, 13.4], [-2.56, 10.23, 13.35], [-9.68, 13.89, 13.26], [-4.63, 12.4, 13.4], [-5.52, 9.5, 13.34], [-3.8, 15.29, 13.35], [-7.55, 11.68, 13.33], [0.4, 10.93, 13.36], [-1.68, 13.09, 13.34], [-5.06, 14.11, 14.68], [-0.87, 9.75, 14.67], [-8.02, 13.38, 14.62], [-2.95, 11.92, 14.68], [-3.81, 9.0, 14.65], [-10.93, 12.66, 14.61], [-5.91, 11.19, 14.68], [-6.75, 8.26, 14.65], [-8.84, 10.48, 14.64], [-6.33, 12.9, 15.93], [-2.12, 8.51, 15.92], [-9.28, 12.17, 15.91], [-4.22, 10.7, 15.94], [-5.07, 7.78, 15.92], [-3.37, 13.63, 15.94], [-7.18, 9.98, 15.94], [0.84, 9.25, 15.94], [-1.26, 11.43, 15.94], [-0.43, 8.03, 18.28], [-2.53, 10.21, 18.29], [-9.7, 13.86, 18.28], [-4.64, 12.4, 18.28], [-5.49, 9.48, 18.29], [2.52, 8.76, 18.29], [-7.6, 11.67, 18.29], [0.42, 10.95, 18.31], [-1.69, 13.14, 18.29], [8.46, 10.23, 13.36], [6.3, 12.44, 13.34], [-0.86, 16.06, 13.23], [4.2, 14.6, 13.4], [3.34, 11.7, 13.36], [5.03, 17.48, 13.35], [1.3, 13.87, 13.34], [9.28, 13.15, 13.38], [7.16, 15.29, 13.33], [3.78, 16.3, 14.68], [8.0, 11.92, 14.64], [0.82, 15.58, 14.62], [5.9, 14.12, 14.68], [5.06, 11.18, 14.63], [-2.09, 14.84, 14.63], [2.94, 13.38, 14.68], [2.1, 10.46, 14.65], [0.01, 12.65, 14.64], [2.52, 15.08, 15.94], [6.74, 10.7, 15.91], [-0.42, 14.36, 15.91], [4.64, 12.88, 15.93], [3.8, 9.97, 15.91], [5.48, 15.81, 15.94], [1.68, 12.16, 15.93], [9.69, 11.44, 15.94], [7.59, 13.62, 15.93], [8.42, 10.22, 18.29], [6.32, 12.4, 18.28], [-0.85, 16.05, 18.28], [4.21, 14.59, 18.28], [3.36, 11.67, 18.28], [11.37, 10.95, 18.29], [1.25, 13.86, 18.29], [9.26, 13.14, 18.31], [7.16, 15.32, 18.29], [6.75, 4.36, 0.89], [-3.35, 4.43, 0.82], [-4.63, 6.57, 0.72], [0.47, 2.13, 0.81], [-0.8, 4.32, 0.76], [-2.11, 6.55, 0.72], [2.97, 2.17, 0.72], [1.75, 4.35, 0.68], [0.39, 6.51, 0.69], [5.42, 2.16, 0.81], [4.24, 4.42, 0.77], [2.94, 6.61, 0.69], [7.95, 2.16, 0.76], [-0.81, 1.43, 2.85], [-2.09, 3.64, 2.86], [-3.36, 5.84, 2.84], [1.72, 1.44, 2.83], [0.46, 3.64, 2.82], [-0.82, 5.81, 2.81], [4.22, 1.42, 2.83], [2.97, 3.63, 2.81], [1.71, 5.82, 2.78], [0.44, 7.99, 2.82], [5.49, 3.62, 2.86], [4.22, 5.82, 2.83], [2.97, 8.01, 2.8], [-2.07, 5.08, 4.89], [-3.34, 7.27, 4.91], [1.71, 2.9, 4.89], [0.46, 5.09, 4.9], [-0.8, 7.27, 4.89], [4.24, 2.89, 4.89], [2.98, 5.08, 4.9], [1.72, 7.26, 4.89], [6.79, 2.89, 4.89], [5.51, 5.07, 4.9], [-4.61, 5.08, 4.9], [0.45, 0.7, 4.88], [-0.81, 2.9, 4.89], [-0.79, 4.34, 6.97], [-2.05, 6.52, 6.94], [3.0, 2.18, 6.92], [1.74, 4.36, 7.0], [0.46, 6.53, 7.0], [5.54, 2.17, 6.92], [4.26, 4.36, 6.99], [2.98, 6.54, 7.0], [8.04, 2.15, 6.97], [6.8, 4.34, 6.96], [-3.33, 4.33, 6.95], [-4.6, 6.53, 6.96], [0.45, 2.16, 6.93], [0.5, 3.56, 9.05], [-0.82, 5.71, 9.09], [4.33, 1.39, 8.88], [3.06, 3.63, 9.09], [1.71, 5.85, 9.17], [0.49, 8.0, 9.04], [5.56, 3.6, 9.02], [4.25, 5.87, 9.1], [2.97, 8.09, 8.98], [-0.81, 1.42, 9.01], [-2.07, 3.56, 9.0], [-3.34, 5.78, 8.94], [1.75, 1.45, 8.91], [0.6, 4.72, 11.2], [-0.3, 6.91, 11.14], [4.54, 2.58, 11.12], [3.04, 5.12, 11.19], [6.95, 2.89, 11.18], [5.4, 4.89, 11.17], [-4.76, 5.54, 11.14], [0.61, 1.07, 11.09], [-0.94, 2.92, 11.14], [-2.42, 4.82, 11.09], [-2.81, 7.14, 10.89], [0.43, 10.93, 0.88], [-9.66, 11.0, 0.82], [-10.95, 13.14, 0.72], [-5.85, 8.7, 0.81], [-7.12, 10.88, 0.77], [-8.43, 13.12, 0.72], [-3.35, 8.74, 0.72], [-4.58, 10.92, 0.68], [-5.93, 13.08, 0.68], [-0.9, 8.73, 0.81], [-2.08, 10.99, 0.76], [-3.38, 13.18, 0.68], [1.63, 8.73, 0.76], [-7.13, 8.0, 2.86], [-8.41, 10.2, 2.86], [-9.68, 12.4, 2.84], [-4.6, 8.01, 2.84], [-5.86, 10.2, 2.83], [-7.14, 12.38, 2.81], [-2.1, 7.99, 2.84], [-3.35, 10.2, 2.81], [-4.62, 12.38, 2.78], [-5.88, 14.56, 2.82], [-0.84, 10.18, 2.85], [-2.1, 12.4, 2.82], [-3.35, 14.58, 2.8], [-8.38, 11.64, 4.89], [-9.65, 13.84, 4.88], [-4.6, 9.46, 4.91], [-5.86, 11.65, 4.9], [-7.12, 13.84, 4.88], [-2.08, 9.46, 4.89], [-3.35, 11.64, 4.9], [-4.6, 13.83, 4.88], [0.46, 9.46, 4.87], [-0.82, 11.64, 4.88], [-10.93, 11.64, 4.89], [-5.86, 7.26, 4.91], [-7.12, 9.46, 4.91], [-7.1, 10.88, 6.98], [-8.36, 13.08, 6.92], [-3.32, 8.74, 6.96], [-4.58, 10.91, 7.01], [-5.85, 13.09, 6.99], [-0.77, 8.74, 6.91], [-2.05, 10.92, 6.97], [-3.33, 13.1, 6.99], [1.72, 8.73, 6.94], [0.48, 10.91, 6.95], [-9.64, 10.88, 6.93], [-10.91, 13.11, 6.9], [-5.84, 8.71, 7.0], [-5.76, 10.1, 9.12], [-7.12, 12.23, 9.04], [-1.94, 8.01, 8.9], [-3.2, 10.2, 9.07], [-4.58, 12.35, 9.1], [-5.91, 14.51, 9.09], [-0.72, 10.18, 9.03], [-2.05, 12.41, 9.08], [-3.4, 14.61, 9.01], [-7.1, 8.01, 9.05], [-8.41, 10.14, 9.03], [-9.68, 12.33, 8.88], [-4.47, 7.98, 9.05], [-4.02, 9.39, 11.2], [-5.72, 11.42, 11.21], [-7.24, 13.36, 11.16], [-1.56, 9.17, 11.15], [-3.24, 11.76, 11.21], [-4.75, 13.8, 11.19], [0.86, 9.21, 11.22], [-0.87, 11.5, 11.14], [-11.49, 11.87, 11.17], [-5.76, 7.73, 11.13], [-7.27, 9.62, 11.17], [-8.93, 11.5, 11.13], [-9.67, 13.75, 10.78], [9.28, 13.13, 0.88], [-0.82, 13.19, 0.81], [-2.1, 15.33, 0.72], [3.0, 10.88, 0.8], [1.73, 13.08, 0.76], [0.42, 15.31, 0.72], [5.5, 10.93, 0.72], [4.28, 13.11, 0.68], [2.92, 15.27, 0.68], [7.95, 10.92, 0.81], [6.77, 13.19, 0.76], [5.47, 15.37, 0.69], [10.48, 10.92, 0.76], [1.72, 10.19, 2.84], [0.44, 12.4, 2.85], [-0.83, 14.59, 2.83], [4.25, 10.2, 2.83], [2.99, 12.39, 2.82], [1.7, 14.57, 2.8], [6.75, 10.18, 2.83], [5.5, 12.39, 2.8], [4.24, 14.58, 2.78], [2.97, 16.75, 2.82], [8.01, 12.38, 2.85], [6.75, 14.59, 2.82], [5.5, 16.77, 2.81], [0.46, 13.84, 4.88], [-0.82, 16.03, 4.88], [4.25, 11.66, 4.89], [2.99, 13.85, 4.89], [1.73, 16.03, 4.88], [6.77, 11.66, 4.89], [5.5, 13.84, 4.9], [4.25, 16.02, 4.89], [9.31, 11.65, 4.88], [8.03, 13.84, 4.89], [-2.08, 13.83, 4.88], [2.99, 9.46, 4.88], [1.72, 11.66, 4.88], [1.74, 13.09, 6.95], [0.47, 15.28, 6.9], [5.54, 10.94, 6.93], [4.26, 13.11, 7.0], [2.99, 15.29, 6.99], [8.07, 10.92, 6.94], [6.8, 13.12, 6.97], [5.52, 15.29, 7.0], [10.55, 10.9, 6.95], [9.31, 13.1, 6.94], [-0.8, 13.07, 6.91], [-2.09, 15.29, 6.91], [2.99, 10.93, 6.94], [3.05, 12.34, 9.09], [1.71, 14.46, 9.02], [6.83, 10.14, 8.92], [5.63, 12.42, 9.04], [4.26, 14.56, 9.1], [2.96, 16.73, 9.09], [8.08, 12.34, 9.03], [6.81, 14.62, 9.1], [5.46, 16.8, 9.04], [1.75, 10.21, 9.06], [0.46, 12.34, 9.01], [-0.83, 14.51, 8.87], [4.29, 10.25, 8.91], [4.7, 11.75, 11.16], [3.07, 13.66, 11.2], [1.68, 15.64, 11.13], [7.09, 11.28, 11.13], [5.6, 14.05, 11.21], [4.16, 16.06, 11.2], [9.49, 11.6, 11.18], [7.92, 13.6, 11.17], [-2.32, 14.11, 11.11], [3.18, 9.89, 11.14], [1.64, 11.73, 11.16], [0.11, 13.69, 11.08], [-0.73, 15.95, 10.74], [2.19, 2.84, 11.16]]}, "run_times": ["search for forms and paths on the learned potential PET-MAD, 7 runs (107 to 435 atoms): 4 to 3,763 s each on 8 vCPUs (AMD EPYC, Intel Xeon).", "search for forms and paths on the learned potential PET-MAD, 2 runs (434 to 436 atoms): 6,724 to 17,020 s each on 60 vCPUs (AMD EPYC, Intel Xeon).", "force constants on the learned potential PET-MAD, from which DFT's optimiser starts, 19 runs (434 to 435 atoms): 96 to 263 s each on 32 vCPUs (AMD EPYC, Intel Xeon).", "r²SCAN relaxations of forms, paths and saddles in the DFT code, 21 runs (434 to 435 atoms): 20 to 811 s each on one H100.", "search for forms and paths on the learned potential PET-MAD, 7 runs (434 to 435 atoms): 2 to 299 s each on 32 vCPUs (AMD EPYC, Intel Xeon).", "r²SCAN single point, with a search for lower electronic states, in the DFT code, 20 runs (107 to 435 atoms): 37 to 355 s each on one H100.", "PBEsol stresses of the perfect crystal, for its lattice, in the DFT code (1 atoms): 4 s on 16 vCPUs (AMD EPYC).", "PBEsol single point, with a search for lower electronic states, in the DFT code, 10 runs (107 to 435 atoms): 22 to 97 s each on one H100.", "RPBE stresses of the perfect crystal, for its lattice, in the DFT code (1 atoms): 5 s on 16 vCPUs (AMD EPYC).", "RPBE single point, with a search for lower electronic states, in the DFT code, 10 runs (107 to 435 atoms): 24 to 119 s each on one H100.", "r²SCAN relaxations of forms, paths and saddles in the DFT code, 5 runs (107 to 108 atoms): 270 to 442 s each on 8 vCPUs (AMD EPYC 9755, Intel Xeon 6975P-C)."]}